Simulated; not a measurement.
{"formula": "K3Na2TiF9", "space_group": "P-3m1", "property": "electric field gradients and quadrupole couplings", "method": {"name": "r²SCAN", "program": "dft", "known_error": "In our tests on 74 crystals, 83 quadrupole couplings of various elements lay typically 10% from the measured ones, and within 25% four times in five, though small ones can be far off."}, "notes": ["The gradients are for atoms at rest. Vzz is the tensor's principal value of largest size. A coupling is the size of eQVzz/h, for the isotope's tabulated quadrupole moment Q (Stone, IAEA, INDC(NDS)-0833, 2021). A site's number counts its element's sites in the structure's order.", "The remaining notes are on the crystal's structure and ground state.", "The gap of a halide in r²SCAN is typically 25 to 35% too narrow, by our tests."], "structure": {"cell": {"a": 5.962, "c": 7.417}, "sites": [["K", "1a", 0, 0, 0], ["K", "2d", "1/3", "2/3", 0.2572], ["Na", "2d", "1/3", "2/3", 0.8253], ["Ti", "1b", 0, 0, 0.5], ["F", "3e", 0.5, 0, 0], ["F", "6i", 0.148, 0.852, 0.6459]], "relaxed_in": "r²SCAN", "starting_structure": "a calculated one from the Alexandria database"}, "values": {"sites": {"K1": {"Vzz_1e21_V_per_m2": 2.23, "asymmetry": 0.0, "isotope": "39K", "quadrupole_coupling_size_MHz": 3.25, "highest_NQR_line_MHz": 1.63}, "K2": {"Vzz_1e21_V_per_m2": -1.47, "asymmetry": 0.0, "isotope": "39K", "quadrupole_coupling_size_MHz": 2.14, "highest_NQR_line_MHz": 1.07}, "Na": {"Vzz_1e21_V_per_m2": -0.009, "asymmetry": 0.0, "Vzz_axis": "along c", "isotope": "23Na", "quadrupole_coupling_size_MHz": 0.023, "highest_NQR_line_MHz": 0.011}, "Ti": {"Vzz_1e21_V_per_m2": 0.048, "asymmetry": 0.0, "isotope": "49Ti", "quadrupole_coupling_size_MHz": 0.284, "highest_NQR_line_MHz": 0.061}, "F1": {"Vzz_1e21_V_per_m2": -2.03, "asymmetry": 0.04}, "F2": {"Vzz_1e21_V_per_m2": 4.35, "asymmetry": 0.02}}}, "ground_state": {"method": "r²SCAN", "program": "dft", "energy_above_hull_meV_per_atom": 34, "magnetic_order": "none"}, "run_times": {"this_property": ["r²SCAN single point with electric field gradients (15 atoms, 240 k-points): 21 s on 4 vCPUs (Intel Xeon)."]}}